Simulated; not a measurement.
{"formula": "Ir3PtGe4", "space_group": "Pm", "property": "electric field gradients and quadrupole couplings", "method": {"name": "r²SCAN", "program": "dft", "known_error": "These runs use's own PAW data, which differ from the ground state's."}, "notes": ["The gradients are for atoms at rest. Vzz is the tensor's principal value of largest size. A coupling is the size of eQVzz/h, for the isotope's tabulated quadrupole moment Q (Stone, IAEA, INDC(NDS)-0833, 2021). A site's number counts its element's sites in the structure's order.", "Spin–orbit coupling is left out, which can move the gradients at and beside Ir and Pt. In our tests it moved some heavy elements' by next to nothing, and Bi's in Bi₂Se₃ by over half.", "We haven't compared a gradient at Pt with measurement, so the known error doesn't cover it."], "caution": "Some of these results are doubtful; see the notes after them.", "structure": {"cell": {"a": 5.572, "b": 3.597, "c": 6.293, "beta": 90.3}, "sites": [["Ir", "1a", 0, 0, 0], ["Ir", "1a", 0.5003, 0, 0.086], ["Ir", "1b", -0.0032, 0.5, 0.5906], ["Pt", "1b", 0.4982, 0.5, 0.4994], ["Ge", "1a", 0.3033, 0, 0.7192], ["Ge", "1a", 0.8184, 0, 0.3689], ["Ge", "1b", 0.1861, 0.5, 0.2139], ["Ge", "1b", 0.696, 0.5, 0.8794]], "relaxed_in": "r²SCAN", "starting_structure": "a calculated one from the Open Quantum Materials Database"}, "values": {"sites": {"Ir1": {"Vzz_1e21_V_per_m2": 20.8, "asymmetry": 0.28, "Vzz_axis": "along b", "isotope": "191Ir", "quadrupole_coupling_size_MHz": 411, "highest_NQR_line_MHz": 208}, "Ir2": {"Vzz_1e21_V_per_m2": 20.4, "asymmetry": 0.58, "Vzz_axis": "along b", "isotope": "191Ir", "quadrupole_coupling_size_MHz": 403, "highest_NQR_line_MHz": 213}, "Ir3": {"Vzz_1e21_V_per_m2": 17.5, "asymmetry": 0.32, "Vzz_axis": "along b", "isotope": "191Ir", "quadrupole_coupling_size_MHz": 345, "highest_NQR_line_MHz": 175}, "Pt": {"Vzz_1e21_V_per_m2": 19.6, "asymmetry": 0.7}, "Ge1": {"Vzz_1e21_V_per_m2": -6.22, "asymmetry": 0.33, "isotope": "73Ge", "quadrupole_coupling_size_MHz": 29.5, "highest_NQR_line_MHz": 4.87}, "Ge2": {"Vzz_1e21_V_per_m2": -9.46, "asymmetry": 0.39, "isotope": "73Ge", "quadrupole_coupling_size_MHz": 44.8, "highest_NQR_line_MHz": 7.38}, "Ge3": {"Vzz_1e21_V_per_m2": -6.19, "asymmetry": 0.96, "isotope": "73Ge", "quadrupole_coupling_size_MHz": 29.3, "highest_NQR_line_MHz": 4.51}, "Ge4": {"Vzz_1e21_V_per_m2": 9.48, "asymmetry": 0.88, "isotope": "73Ge", "quadrupole_coupling_size_MHz": 44.9, "highest_NQR_line_MHz": 7.0}}}, "ground_state": {"method": "r²SCAN", "program": "dft", "energy_above_hull_meV_per_atom": 0, "magnetic_order": "none"}, "notes_on_the_results": {"notes": ["By Löwdin's projections in the DFT code, Ir1's d orbitals hold 8.10 electrons, and dxy + dx²−y² − (dxz + dyz)/2 − dz² is −0.07, with z along the axis of Vzz; Ir2's d orbitals hold 8.11 electrons, and dxy + dx²−y² − (dxz + dyz)/2 − dz² is −0.07, with z along the axis of Vzz; Ir3's d orbitals hold 8.11 electrons, and dxy + dx²−y² − (dxz + dyz)/2 − dz² is −0.07, with z along the axis of Vzz. These counts move charge from anions to cations, so they compare only between sites with like neighbours, and to about 0.03 electron. A positive imbalance makes Vzz more positive, but uneven p orbitals, which aren't counted, often outweigh it.", "The gradient at Pt is what is left of large parts that cancel.", "The gradient at Ir1, Ir2 and Ir3 is less sure than the known error says.", "At Pt, Ge1, Ge2, Ge3 and Ge4, a coarser mesh of k-points may change the gradient by up to a quarter, or by 0.04 × 10²¹ V/m² where it is small.", "Where the asymmetry is near 1, Vzz's sign and axis say little."]}, "run_times": {"this_property": ["r²SCAN single point with electric field gradients (8 atoms, 3,168 k-points): 52 s on 16 vCPUs (Intel Xeon).", "r²SCAN single point with electric field gradients on a coarser k-mesh as a check (8 atoms, 1,456 k-points): 2.9 min on 4 vCPUs (Intel Xeon).", "r²SCAN single point (8 atoms, 672 k-points): 25 s on 16 vCPUs (AMD EPYC).", "Together these used 32 vCPU-minutes."]}}